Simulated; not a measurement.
{"material": "TaN on In₂AsP(110)", "family": "semiconductors under one contact", "design": {"semiconductor": "In2AsP", "face": "(110)", "contact": "TaN"}, "name": "TaN on In₂AsP(110)", "semiconductor": "In2AsP", "semiconductor_face": "(110)", "contact": "TaN", "contact_structure": "rock salt", "contact_space_group": "Fm-3m", "spin": "none, so any magnetic order is left out", "terminating_element": null, "segregated_element": null, "method": "Periodic cells of alternating semiconductor and contact, each with two interfaces and its own orientation of the contact, which takes the strain. The learned potential PET-MAD chose each cell's endings and arrangement. Our DFT code then relaxed all but the semiconductor's middle in r²SCAN (PAW, 480 eV). A barrier joins r²SCAN's Fermi level to the bulk's HSE06 band edges through the electrostatic potential in that middle, with spin–orbit coupling in the valence edge. It and the interface energy are means of the cell's two interfaces. The interface energy is against the bulk semiconductor and a bulk supercell of the strained contact that is free to distort, at the chemical potentials given, which are in the middle of any range that is left free, and against the pure element for any added atoms. That supercell has the area in which the cell was searched, and is at least 8 Å thick. The interface energy with no reservoir has each cell at the potentials that favour it least, of those that the two crystals allow with the difference between the two mixed elements held as given. A relaxation has settled once its forces are under 0.12 eV/Å and the next step promises under 0.03 eV, or once they are under 0.35 eV/Å and two steps have gained under 0.03 eV.", "check_against_measurements": {"summary": "The calculated electron barriers were compared with 84 published values, for cleanly laid metals and a few silicides on 16 semiconductors, and their difference between two semiconductors under one contact was 0.42 eV off (root mean square), or 0.38 eV without two partly finished cases. Diamond, SiC, GaN and ZnO were then set aside, as their barriers had been 0.6 to 1.2 eV off in separate checks of changing the contact, and on the other eleven it was 0.30 eV off, against 0.58 eV for predicting none, with barriers that were 0.16 eV too low on average, and nearly 0.4 eV on ZnS, ZnTe and CdTe. The difference between two contacts on one III–V crystal was worse than predicting none, and so was that between two nitrides or other such compounds on Si or Ge. On Ge, counting a later comparison, six of the seven contacts that were calculated under 0.35 eV measure 0.49 to 0.60. The ordered alloys, InAs, GaSb, AlSb, AlP, BP, BAs, BeTe, CdSe, the polar faces of CdS, compound contacts on any of these but Si and Ge, hole barriers, interface energies and the effect of changing the face are unchecked.", "properties": {"electron barrier": {"bar": "missed, with an error in a change of 0.42 eV, against a bar of 0.40 and 1.50 for predicting no change, once two partly finished cases are counted", "least_change_taken_as_resolved": "0.45 eV"}}, "failed": {"a barrier's change between two contacts on one III–V crystal": "an error in a change of 0.22 eV, against a bar of 0.40 and 0.17 for predicting no change", "a barrier's change between two nitrides or other such compounds on Si or Ge": "an error in a change of 0.36 eV, against a bar of 0.40 and 0.26 for predicting no change"}}, "notes": ["arsenic's chemical potential is against its layers as r²SCAN relaxed them, which lie much further apart than in grey arsenic", "every interface is clean and at 0 K; the search lets the outer 3 to 4 Å of each crystal mix, which for a reactive metal can take up most or all of the contact, as that may be only 11 Å thick", "the search is short and can miss the lowest arrangement, and the barriers have no image lowering or band bending", "the k-mesh is shifted to leave out the zone's centre, so states at a band's very edge aren't sampled; a negative barrier means that the Fermi level lies in the band, and its size is rough", "VASP supplied the band edges' small steps from the k-mesh to the true extrema, and the spin–orbit shift", "the two mixed elements' chemical potentials differ as the energies of formation of InAs and InP do, or as nearly as the contact allows", "In₂AsP is an ordered crystal, which stands for the alloy with equal parts"], "caution": "Some of these results are doubtful; see the notes after them.", "electron_barrier_eV": -0.19, "hole_barrier_eV": 0.94, "hse06_band_gap_eV": 0.75, "interface_energy_J_per_m2": 0.56, "interface_energy_with_no_reservoir_J_per_m2": 1.06, "values_are": "means over the cells", "cells_without_a_result": 0, "barrier_standard_error_eV": 0.16, "barrier_standard_error_is": "from these cells' scatter", "chemical_potentials_against_the_elements_eV": {"In": -0.37, "As": -0.39, "P": -0.37, "Ta": -0.96, "N": -0.96}, "cells": [{"contact_face": "(110)", "contact_strains_percent": [-3.4, -3.5], "area_angstrom2": 51.0, "formula": "As12In26N32P14Ta28", "electron_barrier_eV": -0.34, "hole_barrier_eV": 1.1, "interface_energy_J_per_m2": 0.44, "k_mesh": [4, 4, 1], "largest_force_eV_per_angstrom": 0.111, "relaxation_settled": true, "thickest_mixed_layer_angstrom": 0.0, "contact_atoms": 60, "contact_atoms_over_3.6_angstrom_from_the_semiconductors": 46, "structure_from_the_learned_potential": {"lattice_angstrom": [[4.248, 6.001, 0.0], [-4.248, 6.001, 0.0], [2.095, -1.608, 40.754]], "species": ["Ta", "Ta", "N", "N", "Ta", "Ta", "N", "N", "N", "N", "Ta", "N", "Ta", "N", "Ta", "Ta", "Ta", "Ta", "N", "N", "N", "N", "In", "In", "P", "P", "As", "As", "In", "In", "In", "In", "P", "P", "As", "As", "In", "In", "In", "P", "In", "P", "As", "As", "In", "In", "In", "P", "In", "P", "As", "As", "In", "In", "In", "P", "In", "P", "In", "In", "As", "As", "P", "P", "In", "In", "In", "In", "As", "As", "P", "P", "In", "In", "N", "N", "N", "N", "Ta", "Ta", "Ta", "Ta", "N", "Ta", "Ta", "N", "N", "N", "N", "N", "Ta", "Ta", "N", "N", "Ta", "Ta", "Ta", "Ta", "Ta", "Ta", "N", "N", "N", "N", "Ta", "Ta", "Ta", "Ta", "N", "N", "N", "N"], "cartesian_positions_angstrom": [[-2.107, 8.417, -16.906], [2.141, 8.417, -16.906], [0.016, 2.633, -16.981], [0.016, 8.634, -16.981], [-2.108, 5.661, -16.816], [2.14, 5.661, -16.816], [0.015, 11.401, -16.818], [0.015, 5.4, -16.818], [2.141, 4.003, -15.39], [-2.107, 4.003, -15.39], [0.012, 1.042, -15.309], [-2.113, 6.994, -15.159], [0.012, 7.043, -15.309], [2.135, 6.994, -15.159], [0.017, 4.191, -15.01], [0.017, 10.192, -15.01], [-2.112, 8.497, -13.9], [2.136, 8.497, -13.9], [0.011, 2.532, -13.788], [0.011, 8.533, -13.788], [0.013, 11.567, -13.76], [0.012, 5.566, -13.761], [0.016, 0.112, -11.662], [0.017, 6.112, -11.662], [-2.108, 7.514, -11.566], [2.14, 7.515, -11.566], [0.009, 10.487, -9.606], [0.008, 4.486, -9.606], [2.131, 8.966, -9.478], [-2.117, 8.967, -9.478], [0.003, 0.032, -7.448], [0.004, 6.033, -7.449], [2.128, 7.48, -7.41], [-2.119, 7.48, -7.411], [0.0, 10.502, -5.309], [0.0, 4.501, -5.309], [-2.124, 8.954, -5.309], [2.124, 8.954, -5.309], [0.0, 0.047, -3.186], [-2.124, 7.501, -3.186], [0.0, 6.048, -3.186], [2.124, 7.501, -3.186], [0.0, 10.502, -1.062], [0.0, 4.501, -1.062], [-2.124, 8.954, -1.062], [2.124, 8.954, -1.062], [0.0, 0.047, 1.062], [-2.124, 7.501, 1.062], [0.0, 6.048, 1.062], [2.124, 7.501, 1.062], [0.0, 10.502, 3.186], [0.0, 4.501, 3.186], [-2.124, 8.954, 3.186], [2.124, 8.954, 3.186], [0.0, 0.047, 5.309], [-2.124, 7.501, 5.309], [0.0, 6.048, 5.309], [2.124, 7.501, 5.309], [2.12, 8.966, 7.408], [-2.128, 8.966, 7.408], [-0.003, 4.509, 7.451], [-0.002, 10.51, 7.453], [2.115, 7.501, 9.524], [-2.13, 7.5, 9.523], [-0.009, 0.055, 9.579], [-0.008, 6.055, 9.579], [2.112, 8.983, 11.594], [-2.137, 8.983, 11.593], [-0.012, 10.504, 11.731], [-0.011, 4.504, 11.732], [-2.132, 7.541, 13.694], [2.116, 7.541, 13.695], [-0.008, 0.132, 13.782], [-0.009, 6.132, 13.782], [-0.012, 11.575, 15.882], [-0.012, 5.574, 15.882], [-0.009, 2.555, 15.913], [-0.009, 8.556, 15.913], [2.114, 8.524, 16.029], [-2.134, 8.524, 16.029], [-0.012, 10.2, 17.164], [-0.012, 4.199, 17.164], [2.116, 7.046, 17.326], [-0.008, 1.026, 17.389], [-0.008, 7.027, 17.389], [-2.132, 7.046, 17.326], [-2.136, 4.013, 17.531], [2.112, 4.013, 17.531], [-0.01, 11.447, 19.079], [-0.01, 5.446, 19.079], [2.115, 5.645, 18.912], [-2.133, 5.645, 18.912], [-0.009, 2.595, 18.913], [-0.009, 8.596, 18.913], [2.114, 8.436, 19.111], [-2.134, 8.436, 19.11], [-0.007, 9.828, 20.644], [-0.015, 1.085, 20.564], [-0.007, 3.827, 20.644], [-0.015, 7.086, 20.564], [-2.139, 6.854, 20.773], [2.116, 4.105, 20.534], [2.109, 6.854, 20.773], [-2.132, 4.105, 20.534], [2.112, 5.351, 22.382], [2.112, 8.518, 22.146], [-2.136, 5.351, 22.383], [-2.136, 8.519, 22.146], [-0.014, 2.428, 22.388], [-0.013, 5.44, 22.089], [-0.014, 8.429, 22.388], [-0.013, 11.441, 22.089]]}, "structure_relaxed_in_r2scan": {"lattice_angstrom": [[4.248, 6.001, 0.0], [-4.248, 6.001, 0.0], [2.118, -1.599, 40.764]], "species": ["Ta", "Ta", "N", "N", "Ta", "Ta", "N", "N", "N", "N", "Ta", "N", "Ta", "N", "Ta", "Ta", "Ta", "Ta", "N", "N", "N", "N", "In", "In", "P", "P", "As", "As", "In", "In", "In", "In", "P", "P", "As", "As", "In", "In", "In", "P", "In", "P", "As", "As", "In", "In", "In", "P", "In", "P", "As", "As", "In", "In", "In", "P", "In", "P", "In", "In", "As", "As", "P", "P", "In", "In", "In", "In", "As", "As", "P", "P", "In", "In", "N", "N", "N", "N", "Ta", "Ta", "Ta", "Ta", "N", "Ta", "Ta", "N", "N", "N", "N", "N", "Ta", "Ta", "N", "N", "Ta", "Ta", "Ta", "Ta", "Ta", "Ta", "N", "N", "N", "N", "Ta", "Ta", "Ta", "Ta", "N", "N", "N", "N"], "cartesian_positions_angstrom": [[-2.123, 8.448, -16.83], [2.125, 8.448, -16.83], [0.001, 2.643, -16.926], [0.001, 8.644, -16.926], [-2.123, 5.731, -16.785], [2.125, 5.731, -16.785], [0.001, 11.54, -16.73], [0.001, 5.539, -16.73], [2.126, 4.064, -15.358], [-2.122, 4.064, -15.358], [0.002, 1.146, -15.224], [-2.122, 6.994, -15.12], [0.002, 7.147, -15.224], [2.126, 6.994, -15.12], [0.002, 4.225, -14.977], [0.002, 10.226, -14.977], [-2.123, 8.542, -13.883], [2.126, 8.542, -13.883], [0.002, 2.603, -13.715], [0.002, 8.604, -13.715], [0.002, 11.621, -13.767], [0.002, 5.62, -13.767], [0.001, 0.15, -11.663], [0.001, 6.151, -11.663], [-2.123, 7.518, -11.539], [2.125, 7.518, -11.539], [0.001, 10.493, -9.607], [0.001, 4.492, -9.607], [2.125, 8.971, -9.469], [-2.123, 8.971, -9.469], [0.0, 0.025, -7.461], [0.001, 6.026, -7.461], [2.124, 7.483, -7.404], [-2.123, 7.483, -7.404], [0.0, 10.502, -5.309], [0.0, 4.501, -5.309], [-2.124, 8.954, -5.309], [2.124, 8.954, -5.309], [0.0, 0.047, -3.186], [-2.124, 7.501, -3.186], [0.0, 6.048, -3.186], [2.124, 7.501, -3.186], [0.0, 10.502, -1.062], [0.0, 4.501, -1.062], [-2.124, 8.954, -1.062], [2.124, 8.954, -1.062], [0.0, 0.047, 1.062], [-2.124, 7.501, 1.062], [0.0, 6.048, 1.062], [2.124, 7.501, 1.062], [0.0, 10.502, 3.186], [0.0, 4.501, 3.186], [-2.124, 8.954, 3.186], [2.124, 8.954, 3.186], [0.0, 0.047, 5.309], [-2.124, 7.501, 5.309], [0.0, 6.048, 5.309], [2.124, 7.501, 5.309], [2.123, 8.958, 7.416], [-2.125, 8.959, 7.415], [-0.001, 4.51, 7.448], [-0.001, 10.511, 7.449], [2.121, 7.494, 9.524], [-2.125, 7.494, 9.523], [-0.002, 0.038, 9.598], [-0.002, 6.038, 9.598], [2.121, 8.986, 11.583], [-2.127, 8.986, 11.583], [-0.003, 10.508, 11.745], [-0.003, 4.508, 11.745], [-2.128, 7.533, 13.658], [2.12, 7.533, 13.658], [-0.004, 0.16, 13.811], [-0.004, 6.161, 13.811], [-0.004, 11.615, 15.91], [-0.004, 5.614, 15.91], [-0.004, 2.62, 15.847], [-0.004, 8.621, 15.848], [2.12, 8.573, 15.982], [-2.128, 8.573, 15.982], [-0.004, 10.235, 17.156], [-0.004, 4.234, 17.156], [2.12, 7.034, 17.21], [-0.004, 1.131, 17.368], [-0.004, 7.132, 17.368], [-2.128, 7.035, 17.21], [-2.128, 4.063, 17.464], [2.12, 4.063, 17.464], [-0.004, 11.585, 19.037], [-0.004, 5.584, 19.037], [2.119, 5.712, 18.825], [-2.128, 5.712, 18.825], [-0.004, 2.698, 18.885], [-0.004, 8.699, 18.885], [2.12, 8.451, 18.969], [-2.128, 8.451, 18.97], [-0.005, 9.918, 20.664], [-0.004, 1.252, 20.611], [-0.005, 3.917, 20.664], [-0.004, 7.253, 20.611], [-2.128, 6.977, 20.716], [2.12, 4.108, 20.451], [2.12, 6.977, 20.716], [-2.128, 4.108, 20.451], [2.12, 5.36, 22.295], [2.12, 8.654, 22.236], [-2.128, 5.36, 22.295], [-2.128, 8.654, 22.236], [-0.004, 2.524, 22.441], [-0.004, 5.549, 22.126], [-0.004, 8.525, 22.441], [-0.004, 11.55, 22.126]]}}, {"contact_face": "(100)", "contact_strains_percent": [2.5, -3.5], "area_angstrom2": 76.5, "formula": "As18In39N48P21Ta44", "electron_barrier_eV": -0.03, "hole_barrier_eV": 0.78, "interface_energy_J_per_m2": 0.67, "k_mesh": [4, 2, 1], "largest_force_eV_per_angstrom": 0.139, "relaxation_settled": false, "thickest_mixed_layer_angstrom": 0.0, "contact_atoms": 92, "contact_atoms_over_3.6_angstrom_from_the_semiconductors": 67, "structure_from_the_learned_potential": {"lattice_angstrom": [[0.0, 6.001, 0.0], [-12.744, 0.0, 0.0], [3.065, 1.307, 41.982]], "species": ["N", "N", "N", "N", "N", "N", "N", "N", "Ta", "Ta", "Ta", "Ta", "Ta", "Ta", "Ta", "Ta", "Ta", "N", "Ta", "Ta", "N", "N", "Ta", "N", "Ta", "N", "N", "N", "N", "Ta", "In", "P", "P", "In", "P", "In", "In", "In", "As", "As", "As", "In", "P", "P", "In", "In", "P", "In", "As", "As", "As", "In", "In", "In", "In", "P", "In", "P", "In", "P", "As", "As", "As", "In", "In", "In", "In", "P", "In", "P", "In", "P", "As", "As", "As", "In", "In", "In", "In", "P", "In", "P", "In", "P", "In", "As", "As", "In", "In", "As", "In", "In", "P", "P", "P", "In", "As", "In", "As", "In", "In", "As", "P", "P", "In", "In", "In", "P", "Ta", "Ta", "Ta", "N", "N", "N", "Ta", "N", "N", "N", "N", "Ta", "Ta", "N", "N", "Ta", "Ta", "N", "N", "Ta", "Ta", "Ta", "Ta", "Ta", "Ta", "N", "N", "N", "N", "N", "N", "N", "N", "N", "N", "N", "N", "N", "Ta", "Ta", "Ta", "Ta", "Ta", "Ta", "Ta", "Ta", "N", "N", "N", "N", "N", "N", "N", "N", "Ta", "Ta", "Ta", "Ta", "Ta", "Ta", "Ta", "Ta"], "cartesian_positions_angstrom": [[-5.146, 2.041, -16.756], [-11.43, 4.99, -16.651], [-11.573, 2.03, -16.65], [-8.364, 5.036, -16.722], [-1.973, 1.986, -16.596], [-5.14, 4.991, -16.706], [-8.235, 1.985, -16.717], [-1.93, 5.039, -16.621], [-9.863, 0.61, -16.52], [-6.715, 0.459, -16.539], [-9.843, 3.429, -16.478], [-3.542, 0.435, -16.445], [-6.743, 3.56, -16.508], [-0.374, 0.475, -16.392], [-3.498, 3.569, -16.423], [-0.409, 3.54, -16.381], [-11.703, 4.989, -14.496], [-6.604, 0.488, -14.559], [-4.919, 4.908, -14.465], [-8.469, 4.973, -14.505], [-9.934, 0.416, -14.429], [-3.791, 0.742, -14.483], [-11.242, 2.003, -14.353], [-6.611, 3.555, -14.434], [-1.789, 2.033, -14.312], [-9.927, 3.586, -14.305], [-0.294, 0.545, -14.235], [-3.68, 3.313, -14.32], [-0.292, 3.438, -14.185], [-5.44, 1.958, -13.84], [-8.424, 0.042, -11.824], [-10.671, 1.57, -11.799], [-2.19, 1.496, -11.761], [-4.19, 5.745, -11.762], [-6.177, 1.584, -11.569], [-0.044, 0.297, -11.341], [-10.57, 2.969, -9.64], [-2.175, 2.903, -9.6], [-8.483, 4.562, -9.591], [-0.017, 4.424, -9.552], [-4.211, 4.517, -9.457], [-6.352, 3.04, -9.468], [-10.626, 1.528, -7.479], [-2.094, 1.504, -7.442], [-12.728, 0.035, -7.432], [-8.52, 0.054, -7.425], [-6.383, 1.496, -7.42], [-4.232, 0.102, -7.38], [-8.496, 4.501, -5.309], [-4.248, 4.501, -5.309], [-12.744, 4.501, -5.309], [-10.62, 2.953, -5.309], [-6.372, 2.953, -5.309], [-2.124, 2.953, -5.309], [-8.496, 0.047, -3.186], [-10.62, 1.5, -3.186], [-4.248, 0.047, -3.186], [-6.372, 1.5, -3.186], [-12.744, 0.047, -3.186], [-2.124, 1.5, -3.186], [-8.496, 4.501, -1.062], [-4.248, 4.501, -1.062], [-12.744, 4.501, -1.062], [-10.62, 2.953, -1.062], [-6.372, 2.953, -1.062], [-2.124, 2.953, -1.062], [-8.496, 0.047, 1.062], [-10.62, 1.5, 1.062], [-4.248, 0.047, 1.062], [-6.372, 1.5, 1.062], [-12.744, 0.047, 1.062], [-2.124, 1.5, 1.062], [-8.496, 4.501, 3.186], [-4.248, 4.501, 3.186], [-12.744, 4.501, 3.186], [-10.62, 2.953, 3.186], [-6.372, 2.953, 3.186], [-2.124, 2.953, 3.186], [-8.496, 0.047, 5.309], [-10.62, 1.5, 5.309], [-4.248, 0.047, 5.309], [-6.372, 1.5, 5.309], [-12.744, 0.047, 5.309], [-2.124, 1.5, 5.309], [-6.356, 2.95, 7.407], [-0.02, 4.485, 7.419], [-8.484, 4.485, 7.419], [-10.626, 2.963, 7.431], [-2.147, 2.942, 7.428], [-4.249, 4.514, 7.478], [-12.744, 0.067, 9.503], [-8.523, 0.063, 9.504], [-6.367, 1.495, 9.529], [-10.63, 1.488, 9.557], [-2.143, 1.506, 9.578], [-4.249, 0.05, 9.618], [-12.656, 4.372, 11.525], [-6.413, 3.114, 11.504], [-8.629, 4.443, 11.577], [-2.13, 3.031, 11.644], [-10.608, 2.715, 11.812], [-4.254, 4.594, 11.868], [-6.628, 1.536, 13.507], [-1.861, 1.598, 13.753], [-12.716, 5.522, 13.809], [-8.443, 5.559, 13.932], [-4.273, 0.355, 13.922], [-10.658, 1.325, 13.996], [-0.349, 1.778, 15.713], [-6.876, 1.85, 15.862], [-3.228, 1.746, 16.387], [-11.681, 3.257, 16.45], [-8.446, 3.206, 16.424], [-1.835, 3.216, 16.42], [-10.129, 1.888, 16.53], [-1.786, 0.386, 16.538], [-5.539, 3.232, 16.477], [-8.386, 0.54, 16.584], [-5.547, 0.445, 16.536], [-7.128, 4.8, 16.543], [-0.407, 4.752, 16.601], [-11.728, 0.447, 16.657], [-3.65, 1.799, 18.643], [-5.228, 3.284, 18.444], [-5.27, 0.343, 18.49], [-3.719, 4.83, 18.66], [-10.052, 4.856, 18.8], [-8.503, 3.396, 18.574], [-11.592, 3.359, 18.598], [-2.102, 3.376, 18.556], [-8.432, 0.238, 18.608], [-2.094, 0.253, 18.613], [-11.644, 0.263, 18.643], [-6.775, 4.786, 18.768], [-10.029, 1.781, 18.806], [-0.482, 4.792, 18.847], [-6.886, 1.852, 18.835], [-0.468, 1.85, 18.858], [-8.327, 0.325, 20.838], [-5.348, 0.3, 20.77], [-1.954, 0.344, 20.801], [-11.714, 0.306, 20.87], [-8.521, 3.302, 20.802], [-5.138, 3.321, 20.746], [-2.169, 3.294, 20.756], [-11.519, 3.331, 20.833], [-6.821, 1.897, 21.009], [-3.682, 1.717, 21.007], [-0.456, 1.91, 21.038], [-10.032, 1.734, 21.091], [-6.835, 4.72, 21.041], [-3.639, 4.904, 20.966], [-0.488, 4.727, 21.092], [-10.012, 4.897, 21.082], [-6.772, 4.818, 23.282], [-3.761, 4.799, 23.211], [-0.36, 4.822, 23.328], [-10.136, 4.814, 23.367], [-6.971, 1.809, 23.278], [-3.553, 1.834, 23.187], [-0.557, 1.806, 23.308], [-9.947, 1.812, 23.352], [-5.253, 0.407, 23.002], [-2.066, 0.218, 23.018], [-11.616, 0.401, 23.08], [-8.456, 0.228, 23.061], [-5.279, 3.226, 23.008], [-2.04, 3.4, 23.039], [-11.622, 3.228, 23.059], [-8.464, 3.393, 23.051]]}, "structure_relaxed_in_r2scan": {"lattice_angstrom": [[0.0, 6.001, 0.0], [-12.744, 0.0, 0.0], [3.219, 1.518, 42.145]], "species": ["N", "N", "N", "N", "N", "N", "N", "N", "Ta", "Ta", "Ta", "Ta", "Ta", "Ta", "Ta", "Ta", "Ta", "N", "Ta", "Ta", "N", "N", "Ta", "N", "Ta", "N", "N", "N", "N", "Ta", "In", "P", "P", "In", "P", "In", "In", "In", "As", "As", "As", "In", "P", "P", "In", "In", "P", "In", "As", "As", "As", "In", "In", "In", "In", "P", "In", "P", "In", "P", "As", "As", "As", "In", "In", "In", "In", "P", "In", "P", "In", "P", "As", "As", "As", "In", "In", "In", "In", "P", "In", "P", "In", "P", "In", "As", "As", "In", "In", "As", "In", "In", "P", "P", "P", "In", "As", "In", "As", "In", "In", "As", "P", "P", "In", "In", "In", "P", "Ta", "Ta", "Ta", "N", "N", "N", "Ta", "N", "N", "N", "N", "Ta", "Ta", "N", "N", "Ta", "Ta", "N", "N", "Ta", "Ta", "Ta", "Ta", "Ta", "Ta", "N", "N", "N", "N", "N", "N", "N", "N", "N", "N", "N", "N", "N", "Ta", "Ta", "Ta", "Ta", "Ta", "Ta", "Ta", "Ta", "N", "N", "N", "N", "N", "N", "N", "N", "Ta", "Ta", "Ta", "Ta", "Ta", "Ta", "Ta", "Ta"], "cartesian_positions_angstrom": [[-4.982, 1.984, -16.77], [-11.352, 4.961, -16.684], [-11.416, 1.954, -16.64], [-8.121, 4.933, -16.754], [-1.843, 1.941, -16.672], [-5.037, 4.968, -16.777], [-8.16, 2.0, -16.685], [-1.834, 4.959, -16.738], [-9.684, 0.475, -16.569], [-6.666, 0.506, -16.638], [-9.718, 3.429, -16.523], [-3.392, 0.4, -16.49], [-6.559, 3.479, -16.552], [-0.298, 0.389, -16.446], [-3.361, 3.496, -16.454], [-0.312, 3.479, -16.418], [-11.762, 4.91, -14.542], [-6.474, 0.44, -14.614], [-4.724, 4.932, -14.51], [-8.42, 4.977, -14.539], [-9.904, 0.354, -14.44], [-3.634, 0.688, -14.454], [-11.063, 1.956, -14.36], [-6.454, 3.478, -14.538], [-1.923, 2.044, -14.348], [-9.89, 3.583, -14.323], [-0.165, 0.581, -14.337], [-3.564, 3.322, -14.29], [-0.225, 3.339, -14.237], [-5.373, 1.921, -13.824], [-8.408, -0.078, -11.838], [-10.621, 1.522, -11.791], [-2.25, 1.465, -11.773], [-4.301, 5.664, -11.749], [-6.227, 1.579, -11.602], [-0.059, 0.367, -11.333], [-10.588, 2.966, -9.644], [-2.184, 2.905, -9.636], [-8.492, 4.541, -9.568], [-0.028, 4.442, -9.584], [-4.231, 4.506, -9.431], [-6.363, 3.018, -9.47], [-10.636, 1.524, -7.476], [-2.096, 1.518, -7.451], [-12.739, 0.03, -7.447], [-8.529, 0.049, -7.429], [-6.391, 1.487, -7.413], [-4.227, 0.109, -7.379], [-8.496, 4.501, -5.309], [-4.248, 4.501, -5.309], [-12.744, 4.501, -5.309], [-10.62, 2.953, -5.309], [-6.372, 2.953, -5.309], [-2.124, 2.953, -5.309], [-8.496, 0.047, -3.186], [-10.62, 1.5, -3.186], [-4.248, 0.047, -3.186], [-6.372, 1.5, -3.186], [-12.744, 0.047, -3.186], [-2.124, 1.5, -3.186], [-8.496, 4.501, -1.062], [-4.248, 4.501, -1.062], [-12.744, 4.501, -1.062], [-10.62, 2.953, -1.062], [-6.372, 2.953, -1.062], [-2.124, 2.953, -1.062], [-8.496, 0.047, 1.062], [-10.62, 1.5, 1.062], [-4.248, 0.047, 1.062], [-6.372, 1.5, 1.062], [-12.744, 0.047, 1.062], [-2.124, 1.5, 1.062], [-8.496, 4.501, 3.186], [-4.248, 4.501, 3.186], [-12.744, 4.501, 3.186], [-10.62, 2.953, 3.186], [-6.372, 2.953, 3.186], [-2.124, 2.953, 3.186], [-8.496, 0.047, 5.309], [-10.62, 1.5, 5.309], [-4.248, 0.047, 5.309], [-6.372, 1.5, 5.309], [-12.744, 0.047, 5.309], [-2.124, 1.5, 5.309], [-6.374, 2.972, 7.397], [0.003, 4.506, 7.427], [-8.502, 4.512, 7.448], [-10.616, 2.954, 7.451], [-2.122, 2.954, 7.437], [-4.24, 4.5, 7.44], [-12.719, 0.101, 9.516], [-8.527, 0.072, 9.574], [-6.352, 1.44, 9.451], [-10.611, 1.549, 9.62], [-2.117, 1.518, 9.578], [-4.199, 0.034, 9.58], [-12.734, 4.456, 11.542], [-6.384, 3.03, 11.402], [-8.554, 4.484, 11.68], [-2.145, 2.966, 11.721], [-10.658, 2.856, 11.888], [-4.254, 4.541, 11.75], [-6.308, 1.606, 13.537], [-1.993, 1.703, 13.966], [-12.657, 5.558, 13.857], [-7.412, 5.212, 13.906], [-4.099, 0.053, 14.052], [-10.857, 1.555, 14.062], [-0.173, 1.947, 15.72], [-6.585, 2.012, 15.869], [-3.065, 2.006, 16.566], [-11.478, 3.352, 16.545], [-8.043, 3.312, 16.601], [-1.524, 3.389, 16.548], [-9.989, 1.919, 16.558], [-1.479, 0.611, 16.64], [-5.172, 3.338, 16.572], [-8.052, 0.67, 16.574], [-5.166, 0.649, 16.56], [-6.691, 4.983, 16.658], [-0.056, 4.933, 16.667], [-11.516, 0.567, 16.629], [-3.508, 1.984, 18.897], [-4.944, 3.518, 18.528], [-5.003, 0.445, 18.538], [-3.4, 4.999, 18.856], [-9.696, 4.986, 18.921], [-8.132, 3.544, 18.602], [-11.294, 3.486, 18.654], [-1.871, 3.439, 18.599], [-8.113, 0.42, 18.593], [-1.881, 0.546, 18.611], [-11.248, 0.461, 18.674], [-6.516, 4.962, 18.939], [-9.659, 1.985, 18.918], [-0.243, 4.989, 18.917], [-6.534, 1.993, 18.945], [-0.18, 2.009, 18.923], [-8.087, 0.499, 20.915], [-5.011, 0.43, 20.94], [-1.765, 0.546, 20.833], [-11.37, 0.474, 20.891], [-8.185, 3.442, 20.909], [-4.926, 3.519, 20.949], [-1.859, 3.46, 20.853], [-11.289, 3.519, 20.91], [-6.547, 2.008, 21.176], [-3.413, 1.935, 21.175], [-0.197, 2.047, 21.118], [-9.724, 1.942, 21.178], [-6.619, 4.91, 21.214], [-3.303, 5.04, 21.131], [-0.26, 4.982, 21.122], [-9.679, 5.018, 21.178], [-6.519, 5.036, 23.39], [-3.443, 4.961, 23.309], [-0.105, 5.019, 23.456], [-9.841, 4.934, 23.493], [-6.716, 1.948, 23.418], [-3.225, 2.041, 23.328], [-0.193, 1.957, 23.437], [-9.775, 2.038, 23.464], [-4.938, 0.645, 23.162], [-1.748, 0.414, 23.114], [-11.294, 0.498, 23.126], [-8.296, 0.444, 23.191], [-5.004, 3.369, 23.205], [-1.678, 3.555, 23.131], [-11.395, 3.456, 23.103], [-8.202, 3.551, 23.18]]}}], "notes_on_the_results": {"notes": ["the relaxation of cell 2 stopped before it had settled, so those values aren't a fully relaxed interface's", "at this strain the contact's ideal crystal is unstable, and distorts in the cell as it does in the bulk; the interface energy is rough, since a thin film needn't distort just as that bulk does, and each 0.03 eV an atom between them is worth about 0.3 J/m², or 51% of the interface energy", "at electron barriers under 0.10 eV the Fermi level is inside r²SCAN's own conduction band, whose electrons may hold the barrier up", "the search could add or remove atoms at the chemical potentials given, as if from a reservoir, and the interface energy includes what that gained; had the two crystals been their only source, with pure elements left over or the alloy's proportions shifted, the same cells would give 1.06 J/m², or less if those elements reacted in turn"]}, "run_times": ["structure search with the learned potential PET-MAD, 3 runs (112 to 174 atoms): 539 to 754 s each on 16 vCPUs (AMD EPYC, Intel Xeon).", "r²SCAN relaxation in our DFT code, 2 runs (112 to 170 atoms): 347 to 1,303 s each on 16 vCPUs (AMD EPYC).", "r²SCAN single point in our DFT code (112 atoms): 740 s on 16 vCPUs (Intel Xeon).", "r²SCAN single point in our DFT code (170 atoms): 196 s on 16 vCPUs (AMD EPYC).", "r²SCAN single points of the bulk references in our DFT code (2 atoms): 4 s on 16 vCPUs (AMD EPYC).", "relaxation of the strained bulk contact with the learned potential PET-MAD, 2 runs (2 atoms): 15 s each on 4 vCPUs (AMD EPYC).", "relaxations of a shaken bulk supercell with the learned potential PET-MAD, 2 runs (48 to 64 atoms): 32 to 52 s each on 16 vCPUs (AMD EPYC).", "r²SCAN relaxation of a bulk supercell of the contact in our DFT code, 2 runs (48 to 64 atoms): 181 to 303 s each on 16 vCPUs (Intel Xeon).", "r²SCAN single point of a bulk supercell of the contact in our DFT code, 4 runs (48 to 64 atoms): 45 to 241 s each on 16 vCPUs (Intel Xeon)."]}